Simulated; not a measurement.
{"formula": "SrSb2O6", "space_group": "P-31m", "property": "band gap", "method": {"name": "HSE06, without phonons or spin–orbit coupling, but for the values that name the coupling", "program": "dft"}, "notes": ["HSE06's band edges were sought on its k-mesh, at points where the ground state's bands lie at or near their edges, and where its own levels pointed to a narrower gap. So a place that symmetry doesn't fix is usually taken from those bands, and is only rough.", "The change that spin–orbit coupling makes to the gap is from HSE06 made self-consistent with it.", "Coordinates of k are in the reciprocal axes of the conventional cell."], "structure": {"cell": {"a": 5.291, "c": 5.397}, "sites": [["Sr", "1a", 0, 0, 0], ["Sb", "2d", "1/3", "2/3", 0.5], ["O", "6k", 0.3771, 0, 0.295]], "relaxed_in": "r²SCAN", "starting_structure": "a measured one from the Crystallography Open Database"}, "values": {"band_gap_eV": 4.83, "gap_type": "indirect", "valence_top_at": "near k = (0.34, 0.32, 0.23)", "conduction_bottom_at": "Γ", "least_direct_gap_eV": 5.06, "least_direct_gap_at": "Γ", "band_gap_with_spin_orbit_eV": 4.83, "least_direct_gap_with_spin_orbit_eV": 5.06}, "measured": ["Measured: band gap 5.0 eV (powder, optical)."], "ground_state": {"method": "r²SCAN", "program": "dft", "energy_above_hull_meV_per_atom": 0, "band_gap_eV": 3.73, "band_gap_with_spin_orbit_eV": 3.73, "magnetic_order": "none"}, "notes_on_the_results": {"on_the_method": {"known_error": "In our tests on crystals other than halides to which it gave 4 to 6 eV, HSE06 missed 14 measured band gaps by 0.4 eV on average, nearly always too narrow, and 28 edges of absorption by as much, either way."}}, "run_times": {"this_property": ["HSE06 single point with band energies, 2 runs (9 atoms, bands at 1 k-point): 15 s (4×4×4 k-mesh) and 27 s (48 k-points) on 16 vCPUs (Intel Xeon).", "HSE06+SOC single point with band energies (9 atoms, 48 k-points, bands at 1 k-point): 63 s on 16 vCPUs (Intel Xeon).", "Together these used 28 vCPU-minutes."]}}